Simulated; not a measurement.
{"formula": "Na2CeUCl8", "space_group": "P2/m", "property": "electric field gradients and quadrupole couplings", "method": {"name": "r²SCAN+U (U = 1 eV on Ce and 1 eV on uranium)", "program": "dft", "known_error": "In our tests on 74 crystals, none a known magnet or with a U, 83 quadrupole couplings lay typically 10% from the measured ones, but small ones can be far off, and in four salts with nearly degenerate d orbitals Fe's Mössbauer splittings were mostly 1.6 to 3 times too large."}, "notes": ["The gradients are for atoms at rest. Vzz is the tensor's principal value of largest size. A coupling is the size of eQVzz/h, for the isotope's tabulated quadrupole moment Q (Stone, IAEA, INDC(NDS)-0833, 2021). A site's number counts its element's sites in the structure's order.", "Spin–orbit coupling is left out, which can move the gradients at and beside Ce and U. In our tests it moved some heavy elements' by next to nothing, and Bi's in Bi₂Se₃ by over half.", "The gradients are those of the magnetic state, whose order, uneven filling of the orbitals or slight distortion can give a site a gradient or an asymmetry that the structure's symmetry forbids. Where it makes a site's atoms differ, the largest is given. An NQR line leaves out the hyperfine field of that order, which would split it.", "The remaining notes are on the crystal's structure and ground state.", "The ground state's moments on uranium are the spins alone, without the orbital moments that spin–orbit coupling brings. The real moments on uranium, and their order, may be quite different, or they may vanish.", "In our tests on UO₂, CeO₂ and CeF₃, the gap in r²SCAN+U was about 1 to 3 eV too narrow (against the measured gaps in Chen and Kaltsoyannis, J. Phys. Chem. C 126, 11426, 2022; Lukens et al., Chemical Science, 2023; and Itoh et al., Journal of Luminescence, 2009).", "With spin–orbit coupling a gap in r²SCAN+U is usually too narrow, so it needn't be nearer the real one than the gap without.", "r²SCAN+U can choose the wrong magnetic order, or give one to a crystal that really has none."], "caution": "Some of these results are doubtful; see the notes after them.", "values": {"sites": {"Na": {"Vzz_1e21_V_per_m2": 0.43, "asymmetry": 0.82, "isotope": "23Na", "quadrupole_coupling_size_MHz": 1.07, "highest_NQR_line_MHz": 0.592}, "Ce": {"Vzz_1e21_V_per_m2": null}, "U": {"Vzz_1e21_V_per_m2": null}, "Cl1": {"Vzz_1e21_V_per_m2": 2.66, "asymmetry": 0.98, "isotope": "35Cl", "quadrupole_coupling_size_MHz": 5.26, "highest_NQR_line_MHz": 3.02}, "Cl2": {"Vzz_1e21_V_per_m2": 3.03, "asymmetry": 0.94, "Vzz_axis": "towards a neighbouring U", "isotope": "35Cl", "quadrupole_coupling_size_MHz": 5.99, "highest_NQR_line_MHz": 3.41}, "Cl3": {"Vzz_1e21_V_per_m2": -5.07, "asymmetry": 0.14, "Vzz_axis": "at 88° to its shortest bond (to U)", "isotope": "35Cl", "quadrupole_coupling_size_MHz": 10.0, "highest_NQR_line_MHz": 5.02}}}, "structure": {"cell": {"a": 6.378, "b": 8.593, "c": 6.534, "beta": 92.03}, "sites": [["Na", "2i", 0, 0.2513, 0], ["Ce", "1g", 0.5, 0, 0.5], ["U", "1h", 0.5, 0.5, 0.5], ["Cl", "2m", 0.2264, 0, 0.1733], ["Cl", "2n", 0.2285, 0.5, 0.1692], ["Cl", "4o", 0.276, 0.2507, 0.665]], "relaxed_in": "r²SCAN+U (U = 1 eV on Ce and 1 eV on uranium)", "starting_structure": "a calculated one from the Alexandria database"}, "ground_state": {"method": "r²SCAN+U", "program": "dft", "energy_above_hull_meV_per_atom": 66, "magnetic_order": "ferromagnetic", "kind_of_order_is_decided_in_this_method": false}, "notes_on_the_results": {"notes": ["In 10²¹ V/m², Vzz comes out as −10.7 (asymmetry 0.99) at Ce and +19.0 (asymmetry 0.91) at U. That isn't given as a value, since the f shell may be partly filled, and this calculation can't be relied on for which of its orbitals are filled.", "By Löwdin's projections, Cl1's p orbital along the axis of Vzz holds 1.80 electrons, and the two across it 1.89 each on average; Cl2's p orbital along the axis of Vzz holds 1.80 electrons, and the two across it 1.89 each on average; Cl3's p orbital along the axis of Vzz holds 1.88 electrons, and the two across it 1.79 each on average. These counts move charge from anions to cations, so they compare only between sites with like neighbours, and to about 0.03 electron. In our tests an imbalance of under 0.2 electron followed the gradient poorly.", "Where the asymmetry is near 1, Vzz's sign and axis say little.", "The remaining notes are on the crystal's structure and ground state.", "The magnetic order is undecided, since the lowest states are too close to rank with confidence.", "The magnetic order is in doubt, since the runs that ranked the orders may have filled the orbitals differently.", "The electrons with a U may settle in several states, and this is the lowest that a search found in this cell."]}, "run_times": {"this_property": ["r²SCAN+U single point with electric field gradients (12 atoms, 108 k-points, spin-polarised): 80 s on 16 vCPUs (Intel Xeon).", "r²SCAN+U single point (12 atoms, 108 k-points, spin-polarised): 76 s on 16 vCPUs (Intel Xeon).", "Together these used 42 vCPU-minutes."]}}